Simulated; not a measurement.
{"formula": "NaLiRuF6", "space_group": "C2/c", "property": "Mössbauer parameters", "of": {"nucleus": "99Ru"}, "method": {"name": "r²SCAN", "program": "dft", "known_error": "In our tests its isomer shifts missed 11 measured ones by 0.06 mm/s on average, of a range of 1.9."}, "notes": ["The parameters are for atoms at rest. Velocities are for the γ ray of 89.4 keV. The coupling is eQVzz, for the excited level's tabulated quadrupole moment Q of +231 mb (Stone, IAEA, INDC(NDS)-0833, 2021).", "The hyperfine field rests on the calculated magnetic order, leaves out its orbital and dipolar parts, which can be as large, and isn't given as a value. In our tests on two oxides, with parallel spins, it was 0.9 and 2.9 times the measured one.", "The isomer shift is against Ru metal, from the density at the nucleus by a straight line that is fitted to the measured shifts of 11 sites. Four of those are complex ions, which we calculated in salts of our own choice. We haven't compared this nucleus's calculated couplings with measured ones.", "The gradients are those of the magnetic state, whose order, uneven filling of the orbitals or slight distortion can give a site a gradient or an asymmetry that the structure's symmetry forbids.", "The gradient at Ru depends on how its open d shell is filled, which spin–orbit coupling, left out here, can change. In our tests on four salts of Fe with nearly degenerate d orbitals, the splittings were mostly 1.6 to 3 times too large.", "The remaining notes are on the crystal's structure and ground state.", "r²SCAN can choose the wrong magnetic order, or give one to a crystal that really has none."], "caution": "The crystal's structure or ground state is in some doubt; see the notes after the results.", "values": {"sites": {"Ru": {"isomer_shift_mm_per_s": -0.32, "quadrupole_coupling_mm_per_s": 1.76, "Vzz_1e21_V_per_m2": 22.8, "asymmetry": 0.36, "Vzz_axis": "at 16° to its shortest bond (to F)", "contact_hyperfine_field_T": null}}}, "structure": {"cell": {"a": 5.125, "b": 9.053, "c": 9.724, "beta": 90.29}, "sites": [["Na", "4a", 0, 0, 0], ["Li", "4e", 0, 0.3446, 0.25], ["Ru", "4e", 0, 0.6703, 0.25], ["F", "8f", 0.1456, 0.4892, 0.641], ["F", "8f", 0.172, 0.1771, 0.6425], ["F", "8f", 0.192, 0.1775, 0.1415]], "relaxed_in": "r²SCAN", "starting_structure": "a calculated one from the Alexandria database"}, "ground_state": {"method": "r²SCAN", "program": "dft", "energy_above_hull_meV_per_atom": 10, "magnetic_order": "ferromagnetic", "kind_of_order_is_decided_in_this_method": false}, "notes_on_the_results": {"notes": ["At Ru the calculation gives a contact hyperfine field of −43.2 T, counted as positive along the crystal's net spin moment.", "By Löwdin's projections, Ru's d orbitals hold 5.85 electrons, and dxy + dx²−y² − (dxz + dyz)/2 − dz² is +0.70, with z along the axis of Vzz. These counts move charge from anions to cations, so they compare only between sites with like neighbours, and to about 0.03 electron. A positive imbalance makes Vzz more positive, but uneven p orbitals, which aren't counted, often outweigh it.", "The remaining notes are on the crystal's structure and ground state.", "The crystal's relaxation began in space group P-31c with 18 atoms in the primitive cell, and didn't keep that symmetry.", "The magnetic order is undecided, since the lowest states are too close to rank with confidence.", "Without a U, the gap in r²SCAN of a compound with moments on an open d shell can be several times too narrow.", "The ground state leaves out spin–orbit coupling, which is strong on Ru, and can change or remove the moments, and with them the order and any gap."]}, "run_times": {"this_property": ["r²SCAN single point with electric field gradients (18 atoms, 160 k-points, spin-polarised): 35 s on 16 vCPUs (Intel Xeon).", "r²SCAN single point (18 atoms, 160 k-points, spin-polarised): 55 s on 16 vCPUs (Intel Xeon).", "Together these used 24 vCPU-minutes."]}}